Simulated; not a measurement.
{"property": "formation energy and charge levels of a defect in a 2D semiconductor or insulator", "host": "monolayer MoSe₂ (2H)", "formula": "MoSe2", "defect": "vanadium (V) on a site of Mo beside C on a site of Se", "symbol": "V_Mo–C_Se", "series": ["Atoms on a site of Mo, beside C on a site of Se, in monolayer MoSe₂, with what is put in changing", "Monolayers with V on the site of a cation beside C on the site of an anion, with the host changing"], "method": "Plane-wave PAW DFT in our DFT code, on a free-standing monolayer that repeats only in its plane, with no symmetry and no vibrations. r²SCAN+rVV10 made 77 rough relaxations in a cell of 48 sites at one k-point, from different sites, remade bonds, random moves and net spins, and from the lowest neutral shapes among 120 relaxations in a learned potential. The search had no starts from the learned potential PET-MAD. In 3,051 other cases its starts gave a neutral form over 0.1 eV (4% of a typical gap) below the other first starts' in 1.0%, and such a form of another defect in 2.4%. That test covered only neutral states. r²SCAN+rVV10 relaxed the lowest few at each charge in the main cell of 108 sites at Γ, and HSE06, which has no dispersion here, relaxed the lowest few of those, and each charge's shape at the next. r²SCAN+rVV10 also tried HSE06's lowest. rev-vdW-DF2 relaxed only r²SCAN+rVV10's lowest, or failing that HSE06's. Each of these three functionals has its own lattice, which is held. Forces were brought under 0.025 eV/Å. The charges from −2 to +2 were tried. The screened hybrid is a single point on HSE06's structure. It is r²SCAN with a share of exact exchange that follows the sheet's calculated screening, from 6% at short range to 100% at long range. Spin–orbit coupling is only in the values that name it, which are single points with any moment along the normal. Each listed charge's lowest state in the main cell was tested by our DFT code's search for lower electronic states. A charged cell is corrected to a lone defect by our own form of the dielectric-slab correction (after Komsa and others, Phys. Rev. X 4, 031044), with r²SCAN+rVV10's static polarisabilities and the far atoms' potentials.", "lab_check_and_known_error": "This kind missed its lab check for levels, sites and ionisation energies, and passed it for the type of doping. The levels were measured by tunnelling in Mo and W dichalcogenides on substrates, while these sheets are free, and are themselves uncertain by 0.1 to 0.35 eV. With spin–orbit shifts added, HSE06's one-electron levels missed 21 measured depths by 0.30 eV on average (14% of the gap, against a mark of 10%), mostly by being shallower, and ordered 87% of clearly different pairs rightly. Its charge transition levels missed 12 by 0.29 eV (15%), the screened hybrid's by 0.27 (14%), and both ordered only 55% rightly. HSE06 had the measured type of doping in 24 of 26 cases, and the site, shape or spin in 10 of 14, some of them measured on thicker crystals, and two hosts' ionisation energies missed by 3% on average. Before doubtful measurements were set aside those were 25 of 29, 10 of 15 and, for three hosts, 6%. No formation energy was checked against a measurement. In r²SCAN+rVV10, and mostly in Mo and W dichalcogenides, a cell about twice as large moved formation energies and levels by 0.02 eV on average (under 1% of the mean energy or gap), though a shallow carrier's can move by 0.2. In that functional VASP repeated 49 formation energies to 0.02 eV on average (0.7% of their mean size), and 99 levels to under 0.01 eV (0.3% of the gap). In 59 cases from across this kind, a search with three times the starts found an HSE06 state that was over 0.1 eV lower (4% of a typical gap) at 10 of 195 charges, by up to 0.85 eV, though at none in a Mo or W dichalcogenide.", "definitions": "A defect counts as named while its guests stay near their sites and no other atom leaves its own by most of a bond. Other defects of the same atoms, such as swaps, weren't searched in full. Charge transition levels are thermodynamic, between the lowest shapes and spins found at each charge, and include the weakly screened energy of charging a sheet in vacuum. Of the band gaps, only the screened hybrid's and G₀W₀'s have that energy too, so a level just beyond another method's edge (a negative depth) can be inside a free sheet's gap. The screened hybrid's depths can be a few tenths of an eV too large, as its gap is mostly wider than G₀W₀'s and lacks spin–orbit coupling. A substrate or a dielectric would narrow the gap, and make donors and acceptors shallower. A carrier spreads over the cell if its mean weight on the outer half of the atoms is over 60% of that on all. A charge that is only such a carrier isn't counted, and a method that doesn't hold a charge has no value for its levels. A defect that is positive at mid-gap acts as a donor, and one that is negative as an acceptor, while a neutral one may still be a deep trap. There two charges are given where a level lies within 0.1 eV, and a neutral defect's spread carrier counts as given up. The screening length is 2π times the in-plane polarisability. One-electron levels are Kohn–Sham eigenvalues above that method's valence band, aligned by the far atoms with no charge correction. They're among the ten bands on either side of the last filled one, less those that spread over the cell. Without spin or spin–orbit coupling each holds two electrons. HSE06's solid reservoirs have r²SCAN+rVV10's cells, which are scaled to its own minimum unless they hold layers, chains or molecules. In a limit that is rich in one of the host's elements, the monolayer sets the other's, and no further compound is considered. A method in which the monolayer is unstable against its elements has no such limits. Heights count from the bent sheet, and nearest atoms are in Å from the defect's middle, with z along the normal. Moments are Hirshfeld's. A small v is a vacancy.", "notes": ["HSE06 suits metals poorly, so its formation energies that rest on metallic vanadium are less sure, though the levels don't rest on that. In HSE06, r²SCAN+rVV10 and rev-vdW-DF2 that metal has a cohesion of about 3.5, 4.9 and 5.6 eV an atom.", "At the charge +2, HSE06 didn't hold a further hole at the defect."], "host_values": {"lattice_constants_Å": {"HSE06": [3.281], "r²SCAN+rVV10": [3.304], "rev-vdW-DF2": [3.304]}, "bonds_in_HSE06_Å": {"Mo–Se": [2.51]}, "band_gap_eV": {"HSE06": 1.98, "screened hybrid": 2.44, "r²SCAN+rVV10": 1.57, "rev-vdW-DF2": 1.49, "r²SCAN+rVV10 with spin–orbit coupling": 1.46, "G₀W₀ from r²SCAN, on HSE06's structure": 2.18}, "valence_band_from_the_vacuum_eV": {"HSE06": -5.72, "screened hybrid": -5.99, "r²SCAN+rVV10": -5.58, "rev-vdW-DF2": -5.53, "r²SCAN+rVV10 with spin–orbit coupling": -5.48}, "static_screening_length_in_r²SCAN+rVV10_Å": 49.5, "carriers_trapped_by_the_perfect_sheet": {"about": "In the same cells and methods, the sheet with no defect was searched for a pair of holes or of electrons that traps itself, from joined atoms and broken bonds, and in HSE06 for a single carrier, from a few distortions. A positive depth means that they are lower trapped than in the band, and a negative one that the state is metastable. No barrier to trapping was calculated, and none of this was checked against a measurement.", "states": [{"carriers": "an electron", "structure_in_HSE06": "No bond is made or broken. The largest moment is 0.53 μB, on Mo.", "transition": "(0/-1)", "below_the_conduction_band_eV": {"HSE06": -0.29, "screened hybrid": -0.07}}]}, "formation_energy_eV_per_formula_unit": {"HSE06": -2.31, "r²SCAN+rVV10": -2.05, "rev-vdW-DF2": -1.85}}, "formation_energy_when_neutral_eV": {"from non-magnetic bcc V, graphite, bcc Mo and solid Se (P3_121)": {"HSE06": 3.31, "r²SCAN+rVV10": 3.23, "rev-vdW-DF2": 3.17}, "on the two limits": "They are lower bounds, since a guest's own compounds with the host's elements may form first, which can raise them by several eV.", "Mo-rich, with V from non-magnetic bcc V and C from graphite": {"HSE06": 2.16, "r²SCAN+rVV10": 2.2, "rev-vdW-DF2": 2.25}, "Se-rich, with V from non-magnetic bcc V and C from graphite": {"HSE06": 1.0, "r²SCAN+rVV10": 1.18, "rev-vdW-DF2": 1.32}}, "energy_to_part_it_into_its_two_neutral_defects_eV": {"HSE06": 0.32, "r²SCAN+rVV10": 0.24, "rev-vdW-DF2": 0.13}, "charge_with_the_Fermi_level_at_mid_gap": {"HSE06": "-1", "screened hybrid": "-1", "r²SCAN+rVV10": "0 or -1", "rev-vdW-DF2": "-1"}, "charges_stable_within_the_gap": {"HSE06": [0, -1], "screened hybrid": [1, 0, -1]}, "charge_transition_levels": [{"transition": "(+1/0)", "from_the_vacuum_eV": {"HSE06": -5.74, "screened hybrid": -5.74, "r²SCAN+rVV10": -5.74, "rev-vdW-DF2": -5.75, "r²SCAN+rVV10 with spin–orbit coupling": -5.72}, "above_the_valence_band_eV": {"HSE06": -0.01, "screened hybrid": 0.24, "r²SCAN+rVV10": -0.16, "rev-vdW-DF2": -0.22, "r²SCAN+rVV10 with spin–orbit coupling": -0.24}, "below_the_conduction_band_eV": {"HSE06": 1.99, "screened hybrid": 2.19, "r²SCAN+rVV10": 1.73, "rev-vdW-DF2": 1.71, "r²SCAN+rVV10 with spin–orbit coupling": 1.7}}, {"transition": "(0/-1)", "from_the_vacuum_eV": {"HSE06": -4.85, "screened hybrid": -4.88, "r²SCAN+rVV10": -4.89, "rev-vdW-DF2": -4.96, "r²SCAN+rVV10 with spin–orbit coupling": -4.88}, "above_the_valence_band_eV": {"HSE06": 0.88, "screened hybrid": 1.1, "r²SCAN+rVV10": 0.69, "rev-vdW-DF2": 0.58, "r²SCAN+rVV10 with spin–orbit coupling": 0.6}, "below_the_conduction_band_eV": {"HSE06": 1.1, "screened hybrid": 1.33, "r²SCAN+rVV10": 0.88, "rev-vdW-DF2": 0.92, "r²SCAN+rVV10 with spin–orbit coupling": 0.86}}, {"transition": "(-1/-2)", "from_the_vacuum_eV": {"HSE06": -3.27, "screened hybrid": -3.37, "r²SCAN+rVV10": -3.39, "rev-vdW-DF2": -3.41, "r²SCAN+rVV10 with spin–orbit coupling": -3.39}, "above_the_valence_band_eV": {"HSE06": 2.45, "screened hybrid": 2.61, "r²SCAN+rVV10": 2.19, "rev-vdW-DF2": 2.12, "r²SCAN+rVV10 with spin–orbit coupling": 2.09}, "below_the_conduction_band_eV": {"HSE06": -0.48, "screened hybrid": -0.18, "r²SCAN+rVV10": -0.62, "rev-vdW-DF2": -0.63, "r²SCAN+rVV10 with spin–orbit coupling": -0.63}, "notes_on_the_results": {"caution": ["In HSE06 and the screened hybrid the perfect sheet's own level for trapped electrons is deeper than this one or within 0.2 eV of it, so in this step the defect holds them little better, if at all."]}}], "agreement_of_the_methods": "HSE06, r²SCAN+rVV10 and rev-vdW-DF2 agree on the sign of the formation energy from the elements, and span 0.14 eV, or 4% of the largest. HSE06, screened hybrid, r²SCAN+rVV10 and rev-vdW-DF2 agree on its charge at mid-gap, though a level lies close to there. From the vacuum, the 4 functionals' (+1/0) levels span 0.01 eV, or 1% of HSE06's gap. From the vacuum, the 4 functionals' (0/-1) levels span 0.11 eV, or 6% of HSE06's gap. From the vacuum, the 4 functionals' (-1/-2) levels span 0.14 eV, or 7% of HSE06's gap.", "states": [{"charge": 1, "method": "HSE06", "net_spin_μB": 2, "structure": "One V lies 0.08 Å along the normal and 0.05 Å sideways from a site of Mo, with 1 C at 1.98 Å, 5 Se at 2.47 (×4) and 2.53 Å and 6 Mo at 3.24 (×2), 3.31 (×2) and 3.39 (×2) Å. One C lies 1.24 Å inwards from a site of Se, with 1 V at 1.98 Å, 2 Mo at 2.03 Å and 1 Se at 2.12 Å. The two sites are 2.52 Å apart. The V and the C are 1.98 Å apart.", "largest_moments_μB": ["V 0.98", "Mo 0.36", "Mo 0.36", "Mo 0.16", "Mo 0.16"], "Bader_charges_e": ["V +1.38", "C -1.01"], "one_electron_levels_in_the_gap_eV": {"HSE06": ["1.28: up, empty, 55% on Mo, 23% on V, 19% on Se", "1.64: up, empty, 68% on Mo, 18% on Se, 12% on V", "0.59: down, empty, 62% on Mo, 27% on Se, 7% on V", "0.66: down, empty, 58% on Mo, 25% on Se, 11% on V, 6% on C"], "r²SCAN+rVV10 with spin–orbit coupling": ["0.14: empty", "0.22: empty", "1.00: empty", "1.21: empty", "1.45: empty"]}, "charge_correction_eV": 0.72, "nearest_atoms": ["V 0.00 -1.29 -0.14", "C 0.00 0.63 0.33", "Mo 1.68 1.66 -0.16", "Mo -1.68 1.66 -0.16", "Se 0.00 0.64 -1.79", "Se 1.60 -2.12 1.55", "Se -1.60 -2.12 1.55", "Se 1.67 -2.21 -1.71", "Se -1.67 -2.21 -1.71", "Se 3.22 0.67 1.57", "Se -3.22 0.67 1.57", "Se -1.61 3.45 1.58", "Se 1.61 3.45 1.58", "Mo 1.63 -4.08 -0.04", "Mo -1.63 -4.08 -0.04", "Mo 3.31 -1.24 -0.06", "Mo -3.31 -1.24 -0.06", "Mo 0.00 4.42 -0.08"], "next_states_found": [{"higher_by_eV": {"HSE06": 0.05}, "net_spin_μB": 0, "structure": "One V lies 0.06 Å along the normal and 0.06 Å sideways from a site of Mo, with 1 C at 1.96 Å, 5 Se at 2.47 (×3), 2.48 and 2.54 Å and 6 Mo at 3.24 (×2), 3.30, 3.32 and 3.40 (×2) Å. One C lies 1.26 Å inwards and 0.05 Å sideways from a site of Se, with 1 V at 1.96 Å, 2 Mo at 2.02 and 2.04 Å and 1 Se at 2.09 Å. The two sites are 2.52 Å apart. The V and the C are 1.96 Å apart. Its moments are opposed (a broken-symmetry state), so this isn't a true gap between multiplets."}]}, {"charge": 0, "method": "HSE06", "net_spin_μB": 1, "structure": "One V lies 0.07 Å along the normal from a site of Mo, with 1 C at 2.02 Å, 5 Se at 2.46 (×4) and 2.50 Å and 6 Mo at 3.26 (×2), 3.31 (×2) and 3.34 (×2) Å. One C lies 1.19 Å inwards from a site of Se, with 2 Mo at 2.00 Å, 1 V at 2.02 Å and 1 Se at 2.16 Å. The two sites are 2.51 Å apart. The V and the C are 2.02 Å apart.", "largest_moments_μB": ["V 0.90", "Mo 0.07", "Mo 0.06", "Mo 0.06"], "Bader_charges_e": ["V +1.37", "C -1.00"], "one_electron_levels_in_the_gap_eV": {"HSE06": ["1.60: up, empty, 58% on Mo, 21% on V, 17% on Se", "0.11: down, filled, 67% on Mo, 26% on Se, 6% on V", "0.84: down, empty, 59% on Mo, 23% on Se, 10% on V, 8% on C"], "r²SCAN+rVV10 with spin–orbit coupling": ["0.38: empty", "1.24: empty"]}, "nearest_atoms": ["V 0.00 -1.29 -0.14", "C 0.00 0.66 0.38", "Mo -1.69 1.58 -0.15", "Mo 1.69 1.58 -0.15", "Se 0.00 0.59 -1.78", "Se 1.59 -2.13 1.54", "Se -1.59 -2.13 1.54", "Se 1.66 -2.23 -1.71", "Se -1.66 -2.23 -1.71", "Se -1.62 3.40 1.58", "Se 1.62 3.40 1.58", "Se 3.24 0.64 1.59", "Se -3.24 0.64 1.59", "Mo 1.65 -4.10 -0.03", "Mo -1.65 -4.10 -0.03", "Mo -3.31 -1.24 -0.07", "Mo 3.31 -1.24 -0.07", "Mo 0.00 4.40 -0.07"]}, {"charge": -1, "method": "HSE06", "net_spin_μB": 0, "structure": "One V lies 0.08 Å along the normal and 0.05 Å sideways from a site of Mo, with 1 C at 1.94 Å, 5 Se at 2.45 (×4) and 2.49 Å and 6 Mo at 3.25 (×2), 3.28 (×2) and 3.33 (×2) Å. One C lies 1.13 Å inwards and 0.09 Å sideways from a site of Se, with 1 V at 1.94 Å, 2 Mo at 2.04 Å and 1 Se at 2.22 Å. The two sites are 2.52 Å apart. The V and the C are 1.93 Å apart.", "Bader_charges_e": ["V +1.39", "C -0.97"], "one_electron_levels_in_the_gap_eV": {"HSE06": ["0.23 (×2): filled, 57% on Mo, 26% on Se, 14% on V"], "r²SCAN+rVV10 with spin–orbit coupling": ["0.15 (×2): filled", "0.20 (×2): filled"]}, "charge_correction_eV": 0.71, "nearest_atoms": ["V 0.00 -1.26 -0.15", "C 0.00 0.58 0.44", "Mo -1.66 1.62 -0.15", "Mo 1.66 1.62 -0.15", "Se 0.00 0.62 -1.78", "Se 1.57 -2.08 1.54", "Se -1.57 -2.08 1.54", "Se 1.64 -2.19 -1.72", "Se -1.64 -2.19 -1.72", "Se -1.61 3.45 1.57", "Se 1.61 3.45 1.57", "Se 3.21 0.67 1.58", "Se -3.21 0.67 1.58", "Mo 1.65 -4.06 -0.04", "Mo -1.65 -4.06 -0.04", "Mo 3.28 -1.20 -0.07", "Mo -3.28 -1.20 -0.07"]}, {"charge": -2, "method": "HSE06", "net_spin_μB": 1, "structure": "One V lies 0.06 Å along the normal and 0.11 Å sideways from a site of Mo, with 1 C at 1.95 Å, 5 Se at 2.48 (×4) and 2.50 Å and 6 Mo at 3.09 (×2), 3.29 (×2) and 3.38 (×2) Å. One C lies 0.82 Å inwards and 0.05 Å sideways from a site of Se, with 1 V at 1.95 Å and 2 Mo at 2.02 Å. The two sites are 2.51 Å apart. The V and the C are 1.95 Å apart.", "largest_moments_μB": ["C 0.39", "V -0.25", "Se 0.11", "Mo 0.11", "Mo 0.11", "Mo 0.08", "Mo 0.08"], "Bader_charges_e": ["V +1.39", "C -1.03"], "one_electron_levels_in_the_gap_eV": {"HSE06": ["0.13: up, filled, 59% on Mo, 28% on Se, 9% on V", "0.29 (×2): up, filled, 59% on Mo, 26% on Se, 12% on V, 5% on C", "1.03: up, filled, 39% on Mo, 36% on Se, 20% on C, 5% on V", "0.12: down, filled, 44% on Mo, 26% on Se, 24% on V, 5% on C", "0.28 (×2): down, filled, 60% on Mo, 24% on Se, 12% on V", "1.93: down, empty, 39% on Mo, 39% on Se, 17% on C, 5% on V"], "r²SCAN+rVV10 with spin–orbit coupling": ["0.09: filled", "0.13: filled", "0.19 (×2): filled", "0.29 (×2): filled", "0.93: filled", "1.43: empty"]}, "charge_correction_eV": 2.93, "nearest_atoms": ["V 0.00 -0.87 -0.13", "C 0.00 0.87 0.75", "Mo -1.55 1.81 -0.13", "Mo 1.55 1.81 -0.13", "Se 1.56 -1.83 1.54", "Se -1.56 -1.83 1.54", "Se 1.62 -1.92 -1.69", "Se -1.62 -1.92 -1.69", "Se 0.00 0.89 -1.92", "Se 3.19 0.91 1.58", "Se -3.19 0.91 1.58", "Se -1.60 3.68 1.58", "Se 1.60 3.68 1.58", "Mo 1.64 -3.82 -0.03", "Mo -1.64 -3.82 -0.03", "Mo 3.29 -0.98 -0.06", "Mo -3.29 -0.98 -0.06"]}], "run_times": ["r²SCAN+rVV10 single point in our DFT code (48 atoms): 16 s on 4 vCPUs (AMD EPYC).", "r²SCAN+rVV10 rough relaxations of the search, up to eight in turn, in our DFT code, 17 runs (48 atoms): 184 to 2,945 s each on 4 vCPUs (AMD EPYC 9755).", "relaxations with a learned potential, and not DFT (48 atoms): 6 s on one shared H100.", "r²SCAN+rVV10 single point in our DFT code, 6 runs (108 atoms): 37 to 234 s each on 16 vCPUs (AMD EPYC, AMD EPYC 9755).", "r²SCAN+rVV10 relaxation in our DFT code, 9 runs (108 atoms): 109 to 434 s each on 16 vCPUs (AMD EPYC 9755, AMD EPYC 9845, Intel Xeon 6975P-C).", "HSE06 single point in our DFT code (108 atoms): 18 s on one H200.", "HSE06 relaxation in our DFT code, 9 runs (108 atoms): 14 to 30 s each on one H100.", "HSE06 search for a lower electronic state in our DFT code, 4 runs (108 atoms): 56 to 82 s each on one H100.", "r²SCAN+rVV10 search for a lower electronic state in our DFT code, 5 runs (108 atoms): 506 to 1,383 s each on 16 vCPUs (AMD EPYC 9755, Intel Xeon 6975P-C).", "screened hybrid single point in our DFT code (108 atoms): 23 s on one H200.", "screened hybrid single point with a search for a lower electronic state in our DFT code, 4 runs (108 atoms): 43 to 127 s each on one H100.", "rev-vdW-DF2 single point in our DFT code (108 atoms): 30 s on 16 vCPUs (AMD EPYC).", "rev-vdW-DF2 relaxation with a search for a lower electronic state in our DFT code, 4 runs (108 atoms): 130 to 434 s each on 16 vCPUs (AMD EPYC 9755, Intel Xeon 6975P-C).", "r²SCAN+rVV10 spin–orbit single point in our DFT code (108 atoms): 14 s on one H200.", "r²SCAN+rVV10 spin–orbit single point with a search for a lower electronic state in our DFT code, 4 runs (108 atoms): 21 to 44 s each on one H100."]}